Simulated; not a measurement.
{"formula": "CsRb2CdH5", "space_group": "I4/mcm", "property": "point defect", "of": {"defect": "Cr on Cd's site"}, "method": {"name": "r²SCAN supercell at one k-point, searched from several starting structures in PBEsol, corrected for its size, and set against HSE06's band edges", "program": "VASP 6.6.1, with our DFT code for the band edges and the permittivity, and pydefect 0.10.1 for the correction", "known_error": "Twenty-nine levels of Ti to Cu, nearly all in tetrahedral semiconductors, were 0.2 eV from measured ones on average, but both in gaps of over 3.5 eV were 0.8 too high; formation energies were 0.5 eV off for Schottky and Frenkel pairs, nearly all in halides, and a like calculation of neutral oxygen vacancies was 0.8 eV off."}, "notes": ["Charges from +4 to −2 were calculated, in a supercell of 72 atoms whose images lie 11.4 Å apart. There, at one mean-value k-point, away from Γ, VASP relaxed 39 defect structures with PBEsol, and then, with r²SCAN, the best at each charge that the defect held. A relaxation stops, often at its first step in the second functional, once it is predicted to gain under 4 meV more in the first or 8 meV in the second, and that gain is counted. One that runs out of steps may have up to 50 meV left. The size correction (after Kumagai and Oba) uses a static permittivity of 7.4 to 8.1 by axis.", "The remaining notes are on the crystal's structure and ground state.", "The gap in r²SCAN is typically 20 to 30% too narrow, by our tests."], "caution": "Some of these results are doubtful; see the notes after them.", "values": {"host_band_gap_eV": 3.79, "stable_charges": [1, 0, -1], "transition_levels": [{"charges": "+1/0", "above_valence_band_eV": 0.47, "below_conduction_band_eV": 3.32}, {"charges": "0/-1", "above_valence_band_eV": 2.49, "below_conduction_band_eV": 1.3}], "formation_energy_with_fermi_level_at_valence_band_top_eV": {"+2": 1.61, "+1": 0.8, "0": 1.26, "-1": 3.75}, "formation_energy_with_fermi_level_in_mid_gap_eV": 1.26, "growth_for_these_energies": {"chemical_potentials_from_elements_at_0_K_eV": {"Cr": -0.36, "Cd": -0.09}, "in_equilibrium_with": ["solid Cs₃CdH₅ from the Materials Project", "solid Rb₃Cd₁₆ (structure by analogy)", "solid RbH from the Materials Project", "solid Cs₂RbCrH₆ from OQMD"]}, "unpaired_electrons": {"+1": 3, "0": 4, "-1": 5}, "capture_of_a_carrier": {"charge_before": -1, "captures": "hole", "zero_phonon_line_eV": 2.49, "relaxation_energy_eV": 0.99, "mean_phonon_energy_meV": 72, "huang_rhys_factor": null, "classical_barrier_to_nonradiative_capture_eV": 0.57, "emission_peak_if_radiative_eV": 1.5, "emission_width_at_300_K_eV": 0.67}}, "structure": {"cell": {"a": 8.079, "c": 12.334}, "sites": [["Cs", "4a", 0, 0, 0.25], ["Rb", "8h", 0.1804, 0.6804, 0], ["Cd", "4b", 0, 0.5, 0.25], ["H", "4c", 0, 0, 0], ["H", "16l", 0.1269, 0.6269, 0.3413]], "relaxed_in": "r²SCAN", "starting_structure": "a calculated one from the Alexandria database"}, "ground_state": {"method": "r²SCAN", "program": "our DFT code", "energy_above_hull_meV_per_atom": 0, "magnetic_order": "none"}, "notes_on_the_results": {"notes": ["Aligned by the mean electrostatic potential, HSE06's valence-band top lies 0.46 eV below r²SCAN's, and its conduction-band bottom 0.16 eV above r²SCAN's, whose gap is 3.16 eV with the supercell's settings. Unless it is said below, a deep level stays put while those edges move, so its depth changes by that edge's shift.", "At a charge of +1, with three unpaired electrons and 93% of the atoms' spin on one Cr, it has 4 H at 1.67 Å, where Cd had 4 H at 1.84 Å. At a charge of 0, with four unpaired electrons and 95% of the atoms' spin on one Cr, it has 4 H at 1.76 Å, where Cd had 4 H at 1.84 Å. At a charge of −1, with five unpaired electrons and 92% of the atoms' spin on one Cr, it has 4 H at 1.85 Å, where Cd had 4 H at 1.84 Å.", "By these energies the crystal can't form from H₂ at 1000 K and 1 bar (−0.71 eV for H), so the growth that needs the least of that gas is taken, whether or not it is the best.", "At a charge of −1 the defect can capture a hole from the valence-band top, which frees 2.49 eV. The atoms then move, by 5.3 amu^½ Å in mass-weighted distance, and give 0.99 eV to phonons, so the emission peaks at 1.50 eV. Of that relaxation, 0.36 eV is the correction for the cell's size, mostly for the ions' polarisation beyond it. The motion and its forces are only those within the cell. By the forces that set off that motion, the phonons' mean energy is 72 meV, and so the Huang–Rhys factor is 14. That makes the band 0.63 eV wide at half its height in the cold, and 0.67 eV at 300 K. The two states' parabolas cross 0.57 eV up, which is the classical barrier to capture without light. Any error in HSE06's gap passes into these energies. Stiff modes rule the phonons' mean energy, and far softer ones the atoms' motion, so that Huang–Rhys factor can't be trusted. This isn't the light of a transition within Cr's own d or f shells, which wasn't calculated. The hole is taken from its band's edge, though by this method it first traps itself in this crystal, by 0.23 eV, which would lower the zero-phonon line by as much. In our tests in GaN, this method's emission peaks were 0.15 to 0.9 eV too low.", "At a charge of +4 at least one starting structure didn't settle, or rearranged the whole cell, and is left out. Where Cr has a partly filled d or f shell, its levels are less sure, since r²SCAN misplaces such a shell.", "With the Fermi level at the valence-band top, the formation energy is 5.29 eV at a charge of +4 and 3.09 eV at +3. By these runs those charges are never stable, and in a larger cell the defect may not keep them.", "With the Fermi level less than 0.04 eV below the conduction-band bottom its energy is below zero, so it would form until it had pushed the Fermi level back.", "At a charge of +2, where it isn't stable, the last carriers may be the band's own, which only so small a cell holds near the defect. Only the nearest neighbours are listed, so longer bonds may be left out. HSE06 often makes so wide a gap too narrow, by a few tenths of an eV or, in the widest, by over 2 eV, so levels may lie further from one edge or both than is given, and one just inside the true gap may be missed. The edges' error also passes into the formation energies of charged states, and of those with a shallow or localised carrier."]}, "run_times": {"this_property": ["Our DFT code, r²SCAN single point (18 atoms, 3×3×3 k-mesh): 7 s on 4 vCPUs (Intel Xeon).", "Our DFT code, HSE06 single point with band energies (18 atoms, 16 k-points, bands at 1 k-point): 44 s on 16 vCPUs (Intel Xeon).", "Our DFT code, r²SCAN single point with band energies (18 atoms, 75 k-points, bands at 4 k-points): 11 s on 4 vCPUs (Intel Xeon).", "Our DFT code, r²SCAN DFPT Γ-point phonons, permittivity and Born charges with their ground state (18 atoms, 3×3×3 k-mesh, further k-points of its own for the field's response): 42 s on 16 vCPUs (Intel Xeon).", "pydefect, finite-size charge corrections, 45 runs: 2 to 4 s each on 4 vCPUs, summing to 94 s.", "Its runs, timed or not, include those on the perfect crystal, and any on an element, but not those behind its hull of competing phases."]}}